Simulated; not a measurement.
{"material": "amorphous Al₂Be₂O₅ on 4H-SiC", "family": "amorphous insulators on GaN and silicon carbide", "design": {"channel": "4H-SiC", "host": "Al", "guest": "Be", "share": 0.5, "nitrogen": 0}, "what": "one periodic stack of amorphous Al₂Be₂O₅ and 4H-SiC(0001), with two interfaces", "formula": "Al28Be28C120H24O82Si120", "method": "Quenched from the melt with the learned potential PET-MAD, and partly relaxed in r²SCAN with the channel's inner planes held. The barriers use this stack's line-up, HSE06 edges for the channel, and dielectric-dependent PBE0 edges for the vibrating glass. The channel is two mirrored halves, whose backs are capped with hydrogen and face each other across a gap.", "check_against_measurements": {"summary": "Barriers for holes were compared with 18 photoemission values from three groups, mostly of simple oxides on GaN. A change of insulator within one group's values was 0.63 eV off, against 1.03 eV for predicting no change, but among the metal oxides alone it was hardly better than predicting no change. Barriers for electrons failed the same check (1.6 eV off, no better than no change), and oxynitrides, the interface's own dipole and the other properties are unchecked.", "properties": {"barrier for holes": {"bar": "missed, with an error in a change of 0.63 eV, where 0.5 was allowed and predicting no change gives 1.03", "least_change_taken_as_resolved": "0.65 eV"}}, "failed": {"barrier for electrons": "an error in a change of 1.63 eV, against a bar of 0.50 and 1.60 for predicting no change"}}, "known_limit": "Against 12 measured cases on GaN and SiC, ten of this method's conduction edges were within about 0.8 eV, as often high as low. MgO's was about 3 eV too low, and that of an oxide of Al and Ti 1.5 eV too high. So a change in the barrier for electrons between insulators was no better than predicting none.", "caveats": ["By our own rule, a cell is partly crystallised if its cations' strongest Bragg peak is over half a perfect crystal's. Glassy ones have 0.15 to 0.4 of it, and some lie between.", "The hybrid's gaps of these glasses can miss those of real films by about 2 eV either way. Silica's is 9.9 eV against a measured 8.9 (Afanas'ev and Stesmans, 2000), and MgO's barriers on GaN are 2.3 eV for holes and 0.1 for electrons, against a measured 1.2 and 2.8 (Supardan and colleagues, 2019)."], "against_photoemission": "This very pair wasn't compared. In the check's Al₂O₃ on 4H-SiC, the insulator's conduction edge over the channel's valence edge is 0.82 eV below one group's measured value, and the barrier for holes is 0.71 eV above one group's measured value. In the check's Al₂Hf₂O₇ on 4H-SiC, the insulator's conduction edge over the channel's valence edge is 0.24 eV below one group's measured value, and the barrier for holes is 1.01 eV above one group's measured value. This design may miss by another amount.", "quench_ps": 14.1, "partly_crystallised": false, "strongest_bragg_peak_of_the_cations": 0.141, "barriers_ev": {"electrons": 1.361, "holes": 3.169}, "r2scan_gap_at_one_k_point_ev": 2.988, "largest_force_left_ev_angstrom": 0.265, "structure_from_learned_potential": {"lattice_angstrom": [[9.228, 5.328, 0.0], [-9.228, 5.328, 0.0], [0.0, 0.0, 44.122]], "sites_fractional": [["Si", 0.0, 0.4905, 0.6213], ["Si", 0.1524, 0.816, 0.6232], ["Si", 0.9954, 0.9889, 0.6208], ["Si", 0.1654, 0.3301, 0.6203], ["Si", 0.3325, 0.6616, 0.6224], ["Si", 0.331, 0.1651, 0.6205], ["Si", 0.4974, 0.4938, 0.6195], ["Si", 0.6658, 0.8343, 0.6199], ["Si", 0.4968, 0.9977, 0.6223], ["Si", 0.6648, 0.3307, 0.6215], ["Si", 0.8237, 0.6615, 0.6208], ["Si", 0.8387, 0.1611, 0.621], ["C", 0.1648, 0.6598, 0.6077], ["C", 0.3245, 0.9918, 0.609], ["C", 0.163, 0.1613, 0.6075], ["C", 0.3319, 0.4958, 0.6067], ["C", 0.4965, 0.8312, 0.6076], ["C", 0.4989, 0.3283, 0.6055], ["C", 0.6611, 0.6635, 0.6063], ["C", 0.834, 0.9962, 0.6054], ["C", 0.6684, 0.1641, 0.6083], ["C", 0.8329, 0.4969, 0.6083], ["C", 0.9946, 0.8243, 0.6067], ["C", 0.9997, 0.3288, 0.606], ["Si", 0.1665, 0.6659, 0.5645], ["Si", 0.3311, 0.998, 0.5649], ["Si", 0.1659, 0.1657, 0.5641], ["Si", 0.333, 0.4996, 0.5639], ["Si", 0.4991, 0.8331, 0.5645], ["Si", 0.4999, 0.3323, 0.5635], ["Si", 0.6658, 0.6663, 0.5637], ["Si", 0.8336, 0.9997, 0.5635], ["Si", 0.667, 0.1662, 0.5647], ["Si", 0.8334, 0.4995, 0.5645], ["Si", 0.9992, 0.8317, 0.564], ["Si", 0.9999, 0.3327, 0.5636], ["C", 0.1667, 0.5, 0.5499], ["C", 0.3333, 0.8333, 0.5499], ["C", 0.1667, 1.0, 0.5499], ["C", 0.3333, 0.3333, 0.5499], ["C", 0.5, 0.6667, 0.5499], ["C", 0.5, 0.1667, 0.5499], ["C", 0.6667, 0.5, 0.5499], ["C", 0.8333, 0.8333, 0.5499], ["C", 0.6667, 1.0, 0.5499], ["C", 0.8333, 0.3333, 0.5499], ["C", 0.0, 0.6667, 0.5499], ["C", 0.0, 0.1667, 0.5499], ["Si", 0.1667, 0.5, 0.507], ["Si", 0.3333, 0.8333, 0.507], ["Si", 0.1667, 1.0, 0.507], ["Si", 0.3333, 0.3333, 0.507], ["Si", 0.5, 0.6667, 0.507], ["Si", 0.5, 0.1667, 0.507], ["Si", 0.6667, 0.5, 0.507], ["Si", 0.8333, 0.8333, 0.507], ["Si", 0.6667, 1.0, 0.507], ["Si", 0.8333, 0.3333, 0.507], ["Si", 0.0, 0.6667, 0.507], ["Si", 0.0, 0.1667, 0.507], ["C", 0.1667, 0.6667, 0.4927], ["C", 0.3333, 0.0, 0.4927], ["C", 0.1667, 0.1667, 0.4927], ["C", 0.3333, 0.5, 0.4927], ["C", 0.5, 0.8333, 0.4927], ["C", 0.5, 0.3333, 0.4927], ["C", 0.6667, 0.6667, 0.4927], ["C", 0.8333, 0.0, 0.4927], ["C", 0.6667, 0.1667, 0.4927], ["C", 0.8333, 0.5, 0.4927], ["C", 0.0, 0.8333, 0.4927], ["C", 0.0, 0.3333, 0.4927], ["Si", 0.1667, 0.6667, 0.4499], ["Si", 0.3333, 0.0, 0.4499], ["Si", 0.1667, 0.1667, 0.4499], ["Si", 0.3333, 0.5, 0.4499], ["Si", 0.5, 0.8333, 0.4499], ["Si", 0.5, 0.3333, 0.4499], ["Si", 0.6667, 0.6667, 0.4499], ["Si", 0.8333, 0.0, 0.4499], ["Si", 0.6667, 0.1667, 0.4499], ["Si", 0.8333, 0.5, 0.4499], ["Si", 0.0, 0.8333, 0.4499], ["Si", 0.0, 0.3333, 0.4499], ["C", 1.0, 0.5, 0.4358], ["C", 0.1667, 0.8333, 0.4358], ["C", 0.0, 0.0, 0.4358], ["C", 0.1667, 0.3333, 0.4358], ["C", 0.3333, 0.6667, 0.4358], ["C", 0.3333, 0.1667, 0.4358], ["C", 0.5, 0.5, 0.4358], ["C", 0.6667, 0.8333, 0.4358], ["C", 0.5, 1.0, 0.4358], ["C", 0.6667, 0.3333, 0.4358], ["C", 0.8333, 0.6667, 0.4358], ["C", 0.8333, 0.1667, 0.4358], ["Si", 1.0, 0.5, 0.3928], ["Si", 0.1667, 0.8333, 0.3928], ["Si", 0.0, 0.0, 0.3928], ["Si", 0.1667, 0.3333, 0.3928], ["Si", 0.3333, 0.6667, 0.3928], ["Si", 0.3333, 0.1667, 0.3928], ["Si", 0.5, 0.5, 0.3928], ["Si", 0.6667, 0.8333, 0.3928], ["Si", 0.5, 1.0, 0.3928], ["Si", 0.6667, 0.3333, 0.3928], ["Si", 0.8333, 0.6667, 0.3928], ["Si", 0.8333, 0.1667, 0.3928], ["C", 0.1667, 0.6667, 0.3785], ["C", 0.3333, 0.0, 0.3785], ["C", 0.1667, 0.1667, 0.3785], ["C", 0.3333, 0.5, 0.3785], ["C", 0.5, 0.8333, 0.3785], ["C", 0.5, 0.3333, 0.3785], ["C", 0.6667, 0.6667, 0.3785], ["C", 0.8333, 0.0, 0.3785], ["C", 0.6667, 0.1667, 0.3785], ["C", 0.8333, 0.5, 0.3785], ["C", 0.0, 0.8333, 0.3785], ["C", 0.0, 0.3333, 0.3785], ["H", 0.1667, 0.6667, 0.3543], ["H", 0.3333, 0.0, 0.3543], ["H", 0.1667, 0.1667, 0.3543], ["H", 0.3333, 0.5, 0.3543], ["H", 0.5, 0.8333, 0.3543], ["H", 0.5, 0.3333, 0.3543], ["H", 0.6667, 0.6667, 0.3543], ["H", 0.8333, 0.0, 0.3543], ["H", 0.6667, 0.1667, 0.3543], ["H", 0.8333, 0.5, 0.3543], ["H", 0.0, 0.8333, 0.3543], ["H", 0.0, 0.3333, 0.3543], ["Si", 0.0005, 0.5061, 0.9973], ["Si", 0.1676, 0.8359, 0.9989], ["Si", 0.0064, 0.0086, 0.9991], ["Si", 0.1676, 0.3397, 0.0011], ["Si", 0.3342, 0.6681, 0.9984], ["Si", 0.3333, 0.1742, 0.0009], ["Si", 0.5047, 0.5107, 0.0021], ["Si", 0.6685, 0.8415, 0.0035], ["Si", 0.5029, 0.0058, 0.0013], ["Si", 0.666, 0.338, 0.9985], ["Si", 0.8353, 0.6843, 0.9975], ["Si", 0.835, 0.1719, 0.9992], ["C", 0.1683, 0.6698, 0.013], ["C", 0.3347, 0.006, 0.0133], ["C", 0.1686, 0.1724, 0.0147], ["C", 0.3351, 0.5049, 0.0149], ["C", 0.4982, 0.8375, 0.0146], ["C", 0.5015, 0.3389, 0.0138], ["C", 0.6706, 0.6751, 0.0157], ["C", 0.8387, 0.0075, 0.0145], ["C", 0.6689, 0.1735, 0.0143], ["C", 0.8324, 0.509, 0.0109], ["C", 0.0033, 0.84, 0.0134], ["C", 0.9994, 0.3392, 0.0134], ["Si", 0.1668, 0.6667, 0.0562], ["Si", 0.3333, 0.0007, 0.0569], ["Si", 0.1668, 0.1672, 0.0574], ["Si", 0.3334, 0.5011, 0.0573], ["Si", 0.4989, 0.8336, 0.0574], ["Si", 0.5003, 0.334, 0.0571], ["Si", 0.6681, 0.668, 0.0578], ["Si", 0.835, 0.0017, 0.0572], ["Si", 0.6675, 0.1683, 0.057], ["Si", 0.8332, 0.502, 0.0556], ["Si", 0.0, 0.8339, 0.0565], ["Si", 0.9995, 0.3345, 0.0565], ["C", 0.1667, 0.5, 0.0712], ["C", 0.3333, 0.8333, 0.0712], ["C", 0.1667, 1.0, 0.0712], ["C", 0.3333, 0.3333, 0.0712], ["C", 0.5, 0.6667, 0.0712], ["C", 0.5, 0.1667, 0.0712], ["C", 0.6667, 0.5, 0.0712], ["C", 0.8333, 0.8333, 0.0712], ["C", 0.6667, 1.0, 0.0712], ["C", 0.8333, 0.3333, 0.0712], ["C", 0.0, 0.6667, 0.0712], ["C", 0.0, 0.1667, 0.0712], ["Si", 0.1667, 0.5, 0.1141], ["Si", 0.3333, 0.8333, 0.1141], ["Si", 0.1667, 1.0, 0.1141], ["Si", 0.3333, 0.3333, 0.1141], ["Si", 0.5, 0.6667, 0.1141], ["Si", 0.5, 0.1667, 0.1141], ["Si", 0.6667, 0.5, 0.1141], ["Si", 0.8333, 0.8333, 0.1141], ["Si", 0.6667, 1.0, 0.1141], ["Si", 0.8333, 0.3333, 0.1141], ["Si", 0.0, 0.6667, 0.1141], ["Si", 0.0, 0.1667, 0.1141], ["C", 0.1667, 0.6667, 0.1284], ["C", 0.3333, 0.0, 0.1284], ["C", 0.1667, 0.1667, 0.1284], ["C", 0.3333, 0.5, 0.1284], ["C", 0.5, 0.8333, 0.1284], ["C", 0.5, 0.3333, 0.1284], ["C", 0.6667, 0.6667, 0.1284], ["C", 0.8333, 0.0, 0.1284], ["C", 0.6667, 0.1667, 0.1284], ["C", 0.8333, 0.5, 0.1284], ["C", 0.0, 0.8333, 0.1284], ["C", 0.0, 0.3333, 0.1284], ["Si", 0.1667, 0.6667, 0.1712], ["Si", 0.3333, 0.0, 0.1712], ["Si", 0.1667, 0.1667, 0.1712], ["Si", 0.3333, 0.5, 0.1712], ["Si", 0.5, 0.8333, 0.1712], ["Si", 0.5, 0.3333, 0.1712], ["Si", 0.6667, 0.6667, 0.1712], ["Si", 0.8333, 0.0, 0.1712], ["Si", 0.6667, 0.1667, 0.1712], ["Si", 0.8333, 0.5, 0.1712], ["Si", 0.0, 0.8333, 0.1712], ["Si", 0.0, 0.3333, 0.1712], ["C", 1.0, 0.5, 0.1853], ["C", 0.1667, 0.8333, 0.1853], ["C", 0.0, 0.0, 0.1853], ["C", 0.1667, 0.3333, 0.1853], ["C", 0.3333, 0.6667, 0.1853], ["C", 0.3333, 0.1667, 0.1853], ["C", 0.5, 0.5, 0.1853], ["C", 0.6667, 0.8333, 0.1853], ["C", 0.5, 1.0, 0.1853], ["C", 0.6667, 0.3333, 0.1853], ["C", 0.8333, 0.6667, 0.1853], ["C", 0.8333, 0.1667, 0.1853], ["Si", 1.0, 0.5, 0.2283], ["Si", 0.1667, 0.8333, 0.2283], ["Si", 0.0, 0.0, 0.2283], ["Si", 0.1667, 0.3333, 0.2283], ["Si", 0.3333, 0.6667, 0.2283], ["Si", 0.3333, 0.1667, 0.2283], ["Si", 0.5, 0.5, 0.2283], ["Si", 0.6667, 0.8333, 0.2283], ["Si", 0.5, 1.0, 0.2283], ["Si", 0.6667, 0.3333, 0.2283], ["Si", 0.8333, 0.6667, 0.2283], ["Si", 0.8333, 0.1667, 0.2283], ["C", 0.1667, 0.6667, 0.2426], ["C", 0.3333, 0.0, 0.2426], ["C", 0.1667, 0.1667, 0.2426], ["C", 0.3333, 0.5, 0.2426], ["C", 0.5, 0.8333, 0.2426], ["C", 0.5, 0.3333, 0.2426], ["C", 0.6667, 0.6667, 0.2426], ["C", 0.8333, 0.0, 0.2426], ["C", 0.6667, 0.1667, 0.2426], ["C", 0.8333, 0.5, 0.2426], ["C", 0.0, 0.8333, 0.2426], ["C", 0.0, 0.3333, 0.2426], ["H", 0.1667, 0.6667, 0.2668], ["H", 0.3333, 0.0, 0.2668], ["H", 0.1667, 0.1667, 0.2668], ["H", 0.3333, 0.5, 0.2668], ["H", 0.5, 0.8333, 0.2668], ["H", 0.5, 0.3333, 0.2668], ["H", 0.6667, 0.6667, 0.2668], ["H", 0.8333, 0.0, 0.2668], ["H", 0.6667, 0.1667, 0.2668], ["H", 0.8333, 0.5, 0.2668], ["H", 0.0, 0.8333, 0.2668], ["H", 0.0, 0.3333, 0.2668], ["O", 0.1328, 0.1515, 0.9069], ["O", 0.9947, 0.0954, 0.7465], ["O", 0.4098, 0.8848, 0.7459], ["O", 0.6063, 0.8859, 0.7863], ["Be", 0.4563, 0.5904, 0.828], ["O", 0.209, 0.6021, 0.7188], ["Al", 0.6637, 0.756, 0.7744], ["Al", 0.7376, 0.2762, 0.7802], ["O", 0.3438, 0.4041, 0.9189], ["Al", 0.2397, 0.7256, 0.7506], ["Al", 0.2632, 0.0057, 0.7932], ["Be", 0.5135, 0.4844, 0.731], ["Al", 0.1947, 0.6233, 0.874], ["O", 0.6475, 0.3347, 0.6591], ["O", 0.1264, 0.1855, 0.8054], ["O", 0.1679, 0.3331, 0.6581], ["O", 0.0024, 0.9959, 0.8619], ["O", 0.6465, 0.6944, 0.8152], ["O", 0.6636, 0.8442, 0.9663], ["O", 0.3295, 0.6539, 0.6587], ["O", 0.8249, 0.727, 0.9605], ["O", 0.6381, 0.3153, 0.9609], ["O", 0.1678, 0.8361, 0.9626], ["O", 0.3847, 0.1878, 0.8048], ["Al", 0.4138, 0.5722, 0.939], ["O", 0.2063, 0.7344, 0.8398], ["O", 0.2278, 0.9634, 0.8548], ["Al", 0.7766, 0.1013, 0.8387], ["Be", 0.4949, 0.9598, 0.7766], ["Be", 0.005, 0.314, 0.6731], ["Al", 0.496, 0.0253, 0.8955], ["Be", 0.469, 0.8229, 0.8593], ["O", 0.8071, 0.9462, 0.7031], ["Al", 0.3336, 0.5108, 0.7714], ["O", 0.9987, 0.8791, 0.7154], ["O", 0.1897, 0.4429, 0.8716], ["O", 0.4976, 0.479, 0.6568], ["O", 0.9108, 0.1933, 0.8694], ["O", 0.4343, 0.7269, 0.8289], ["O", 0.8421, 0.8252, 0.761], ["O", 0.9769, 0.9604, 0.6576], ["Be", 0.3351, 0.9197, 0.8407], ["Al", 0.0272, 0.8497, 0.7536], ["Be", 0.304, 0.7312, 0.8108], ["Be", 0.0244, 0.3594, 0.8663], ["O", 0.4611, 0.1573, 0.7123], ["Be", 0.9362, 0.894, 0.9387], ["O", 0.212, 0.0209, 0.7566], ["O", 0.3859, 0.4863, 0.7059], ["O", 0.0995, 0.7656, 0.6599], ["O", 0.3346, 0.0, 0.915], ["Al", 0.1928, 0.0744, 0.8771], ["Be", 0.9871, 0.545, 0.9293], ["Al", 0.6741, 0.6117, 0.8492], ["O", 0.5586, 0.1411, 0.769], ["O", 0.0236, 0.8656, 0.9113], ["O", 0.4768, 0.9792, 0.8579], ["O", 0.3422, 0.6559, 0.9617], ["Al", 0.3232, 0.1691, 0.7329], ["Be", 0.7824, 0.4852, 0.7169], ["O", 0.1744, 0.3369, 0.9646], ["O", 0.6479, 0.5057, 0.7093], ["O", 0.6675, 0.9145, 0.8533], ["O", 0.7544, 0.3432, 0.7341], ["Be", 0.5115, 0.2816, 0.78], ["Al", 0.6765, 0.9966, 0.9467], ["Al", 0.3028, 0.2801, 0.8194], ["Al", 0.9937, 0.1887, 0.7788], ["Al", 0.1665, 0.835, 0.9238], ["O", 0.6692, 0.3885, 0.7944], ["O", 0.5161, 0.6048, 0.7562], ["O", 0.0074, 0.4674, 0.6588], ["Al", 0.9552, 0.7773, 0.6827], ["O", 0.8788, 0.1613, 0.6576], ["O", 0.0876, 0.731, 0.7599], ["O", 0.76, 0.7466, 0.8766], ["O", 0.2931, 0.2504, 0.8594], ["O", 0.5271, 0.542, 0.9655], ["Al", 0.367, 0.6368, 0.6963], ["O", 0.9955, 0.4807, 0.8612], ["O", 0.5796, 0.6888, 0.9207], ["O", 0.7968, 0.6553, 0.6581], ["O", 0.5842, 0.2061, 0.9112], ["O", 0.9625, 0.7175, 0.8595], ["O", 0.5163, 0.0169, 0.9632], ["Al", 0.3191, 0.3395, 0.6791], ["Al", 0.2175, 0.2358, 0.9413], ["Al", 0.3344, 0.4142, 0.8794], ["O", 0.9961, 0.5049, 0.961], ["O", 0.6709, 0.0905, 0.7216], ["O", 0.1155, 0.6613, 0.9083], ["Al", 0.4961, 0.1701, 0.6743], ["O", 0.7418, 0.2345, 0.8232], ["O", 0.0768, 0.9022, 0.8084], ["Be", 0.6641, 0.6973, 0.9512], ["O", 0.9275, 0.6021, 0.7006], ["Be", 0.5392, 0.9334, 0.7238], ["O", 0.0283, 0.0227, 0.962], ["O", 0.3605, 0.4564, 0.8076], ["Be", 0.035, 0.6015, 0.6785], ["O", 0.1687, 0.3693, 0.754], ["O", 0.8363, 0.4759, 0.9121], ["O", 0.001, 0.3066, 0.7096], ["O", 0.3591, 0.9134, 0.8028], ["O", 0.8353, 0.9544, 0.9168], ["O", 0.6884, 0.8643, 0.6558], ["O", 0.4888, 0.5345, 0.8587], ["Be", 0.6019, 0.8275, 0.8198], ["Be", 0.8988, 0.9448, 0.7295], ["Be", 0.1166, 0.4387, 0.7287], ["O", 0.8817, 0.2568, 0.7671], ["Be", 0.6597, 0.8555, 0.6899], ["O", 0.3479, 0.191, 0.6583], ["Al", 0.9568, 0.0849, 0.8918], ["O", 0.4953, 0.02, 0.6587], ["O", 0.3368, 0.1815, 0.9615], ["O", 0.2181, 0.2105, 0.7084], ["Al", 0.8804, 0.5377, 0.8737], ["Be", 0.5988, 0.1812, 0.7325], ["O", 0.5192, 0.7996, 0.706], ["O", 0.8165, 0.1542, 0.9624], ["Be", 0.6999, 0.359, 0.8269], ["O", 0.4431, 0.3305, 0.7528], ["Al", 0.6667, 0.8323, 0.8944], ["Al", 0.0031, 0.0109, 0.8211], ["Be", 0.8597, 0.0016, 0.6706], ["Be", 0.8274, 0.234, 0.7296], ["Be", 0.6483, 0.5142, 0.6743], ["Al", 0.4697, 0.1426, 0.9444], ["O", 0.6094, 0.963, 0.9098], ["O", 0.3799, 0.727, 0.8859], ["O", 0.8718, 0.0594, 0.8107], ["O", 0.717, 0.4691, 0.852], ["Be", 0.0999, 0.8067, 0.8399], ["Be", 0.9286, 0.8157, 0.8799], ["Be", 0.0991, 0.226, 0.7267], ["Be", 0.7061, 0.346, 0.9272], ["O", 0.272, 0.6345, 0.781]]}, "structure_after_r2scan": {"lattice_angstrom": [[9.228, 5.328, 0.0], [-9.228, 5.328, 0.0], [0.0, 0.0, 44.122]], "sites_fractional": [["Si", 0.0013, 0.489, 0.6213], ["Si", 0.1544, 0.8156, 0.623], ["Si", 0.9981, 0.9887, 0.621], ["Si", 0.1678, 0.3289, 0.6205], ["Si", 0.3341, 0.6602, 0.6229], ["Si", 0.3334, 0.1644, 0.6207], ["Si", 0.4999, 0.4933, 0.6199], ["Si", 0.6676, 0.834, 0.6202], ["Si", 0.4978, 0.9957, 0.6224], ["Si", 0.6661, 0.328, 0.6217], ["Si", 0.8257, 0.6612, 0.6212], ["Si", 0.8399, 0.1598, 0.6213], ["C", 0.1665, 0.6589, 0.6079], ["C", 0.326, 0.9911, 0.609], ["C", 0.1651, 0.1606, 0.6076], ["C", 0.3338, 0.4952, 0.607], ["C", 0.4977, 0.8296, 0.6078], ["C", 0.5007, 0.3279, 0.6057], ["C", 0.6631, 0.6633, 0.6066], ["C", 0.8357, 0.9954, 0.6056], ["C", 0.6696, 0.1621, 0.6082], ["C", 0.834, 0.496, 0.6087], ["C", 0.9961, 0.8237, 0.6068], ["C", 0.0012, 0.3273, 0.6062], ["Si", 0.1669, 0.6657, 0.5646], ["Si", 0.3312, 0.9978, 0.565], ["Si", 0.1662, 0.1655, 0.5642], ["Si", 0.3334, 0.4995, 0.5642], ["Si", 0.4993, 0.8327, 0.5646], ["Si", 0.5001, 0.3323, 0.5636], ["Si", 0.666, 0.6663, 0.5639], ["Si", 0.8339, 0.9996, 0.5636], ["Si", 0.6675, 0.1658, 0.5647], ["Si", 0.8335, 0.4994, 0.5647], ["Si", 0.9993, 0.8315, 0.5641], ["Si", 0.0002, 0.3324, 0.5638], ["C", 0.1667, 0.5, 0.5499], ["C", 0.3333, 0.8333, 0.5499], ["C", 0.1667, 1.0, 0.5499], ["C", 0.3333, 0.3333, 0.5499], ["C", 0.5, 0.6667, 0.5499], ["C", 0.5, 0.1667, 0.5499], ["C", 0.6667, 0.5, 0.5499], ["C", 0.8333, 0.8333, 0.5499], ["C", 0.6667, 1.0, 0.5499], ["C", 0.8333, 0.3333, 0.5499], ["C", 0.0, 0.6667, 0.5499], ["C", 0.0, 0.1667, 0.5499], ["Si", 0.1667, 0.5, 0.507], ["Si", 0.3333, 0.8333, 0.507], ["Si", 0.1667, 1.0, 0.507], ["Si", 0.3333, 0.3333, 0.507], ["Si", 0.5, 0.6667, 0.507], ["Si", 0.5, 0.1667, 0.507], ["Si", 0.6667, 0.5, 0.507], ["Si", 0.8333, 0.8333, 0.507], ["Si", 0.6667, 1.0, 0.507], ["Si", 0.8333, 0.3333, 0.507], ["Si", 0.0, 0.6667, 0.507], ["Si", 0.0, 0.1667, 0.507], ["C", 0.1667, 0.6667, 0.4927], ["C", 0.3333, 0.0, 0.4927], ["C", 0.1667, 0.1667, 0.4927], ["C", 0.3333, 0.5, 0.4927], ["C", 0.5, 0.8333, 0.4927], ["C", 0.5, 0.3333, 0.4927], ["C", 0.6667, 0.6667, 0.4927], ["C", 0.8333, 0.0, 0.4927], ["C", 0.6667, 0.1667, 0.4927], ["C", 0.8333, 0.5, 0.4927], ["C", 0.0, 0.8333, 0.4927], ["C", 0.0, 0.3333, 0.4927], ["Si", 0.1667, 0.6667, 0.4499], ["Si", 0.3333, 0.0, 0.4499], ["Si", 0.1667, 0.1667, 0.4499], ["Si", 0.3333, 0.5, 0.4499], ["Si", 0.5, 0.8333, 0.4499], ["Si", 0.5, 0.3333, 0.4499], ["Si", 0.6667, 0.6667, 0.4499], ["Si", 0.8333, 0.0, 0.4499], ["Si", 0.6667, 0.1667, 0.4499], ["Si", 0.8333, 0.5, 0.4499], ["Si", 0.0, 0.8333, 0.4499], ["Si", 0.0, 0.3333, 0.4499], ["C", 1.0, 0.5, 0.4358], ["C", 0.1667, 0.8333, 0.4358], ["C", 0.0, 0.0, 0.4358], ["C", 0.1667, 0.3333, 0.4358], ["C", 0.3333, 0.6667, 0.4358], ["C", 0.3333, 0.1667, 0.4358], ["C", 0.5, 0.5, 0.4358], ["C", 0.6667, 0.8333, 0.4358], ["C", 0.5, 1.0, 0.4358], ["C", 0.6667, 0.3333, 0.4358], ["C", 0.8333, 0.6667, 0.4358], ["C", 0.8333, 0.1667, 0.4358], ["Si", 1.0, 0.5, 0.3928], ["Si", 0.1667, 0.8333, 0.3928], ["Si", 0.0, 0.0, 0.3928], ["Si", 0.1667, 0.3333, 0.3928], ["Si", 0.3333, 0.6667, 0.3928], ["Si", 0.3333, 0.1667, 0.3928], ["Si", 0.5, 0.5, 0.3928], ["Si", 0.6667, 0.8333, 0.3928], ["Si", 0.5, 1.0, 0.3928], ["Si", 0.6667, 0.3333, 0.3928], ["Si", 0.8333, 0.6667, 0.3928], ["Si", 0.8333, 0.1667, 0.3928], ["C", 0.1667, 0.6667, 0.3785], ["C", 0.3333, 0.0, 0.3785], ["C", 0.1667, 0.1667, 0.3785], ["C", 0.3333, 0.5, 0.3785], ["C", 0.5, 0.8333, 0.3785], ["C", 0.5, 0.3333, 0.3785], ["C", 0.6667, 0.6667, 0.3785], ["C", 0.8333, 0.0, 0.3785], ["C", 0.6667, 0.1667, 0.3785], ["C", 0.8333, 0.5, 0.3785], ["C", 0.0, 0.8333, 0.3785], ["C", 0.0, 0.3333, 0.3785], ["H", 0.1667, 0.6667, 0.3543], ["H", 0.3333, 0.0, 0.3543], ["H", 0.1667, 0.1667, 0.3543], ["H", 0.3333, 0.5, 0.3543], ["H", 0.5, 0.8333, 0.3543], ["H", 0.5, 0.3333, 0.3543], ["H", 0.6667, 0.6667, 0.3543], ["H", 0.8333, 0.0, 0.3543], ["H", 0.6667, 0.1667, 0.3543], ["H", 0.8333, 0.5, 0.3543], ["H", 0.0, 0.8333, 0.3543], ["H", 0.0, 0.3333, 0.3543], ["Si", 0.0005, 0.5044, 0.998], ["Si", 0.1643, 0.8359, 0.9992], ["Si", 0.0008, 0.0032, 0.0003], ["Si", 0.1645, 0.3364, 0.0001], ["Si", 0.3351, 0.6688, 0.9971], ["Si", 0.3315, 0.1743, 0.0011], ["Si", 0.503, 0.5124, 0.0002], ["Si", 0.6693, 0.8417, 0.0028], ["Si", 0.4978, 0.0053, 0.0001], ["Si", 0.6677, 0.3393, 0.9996], ["Si", 0.8333, 0.6774, 0.9995], ["Si", 0.8322, 0.17, 0.9995], ["C", 0.1688, 0.6705, 0.0125], ["C", 0.3307, 0.005, 0.0136], ["C", 0.1661, 0.1707, 0.0146], ["C", 0.3326, 0.5034, 0.0138], ["C", 0.4984, 0.838, 0.0135], ["C", 0.5011, 0.3404, 0.0133], ["C", 0.6684, 0.6735, 0.0156], ["C", 0.8363, 0.0069, 0.0152], ["C", 0.6663, 0.1719, 0.014], ["C", 0.8332, 0.5069, 0.0123], ["C", 0.0004, 0.8365, 0.0147], ["C", 0.9984, 0.3375, 0.0134], ["Si", 0.1673, 0.667, 0.056], ["Si", 0.3324, 0.0006, 0.0568], ["Si", 0.1665, 0.1669, 0.0572], ["Si", 0.333, 0.5008, 0.0566], ["Si", 0.4989, 0.8337, 0.0567], ["Si", 0.5002, 0.3346, 0.0568], ["Si", 0.6672, 0.6676, 0.0576], ["Si", 0.8343, 0.0015, 0.0574], ["Si", 0.6668, 0.1676, 0.0568], ["Si", 0.8334, 0.5014, 0.0562], ["Si", 0.9998, 0.8333, 0.0571], ["Si", 0.9996, 0.334, 0.0565], ["C", 0.1667, 0.5, 0.0712], ["C", 0.3333, 0.8333, 0.0712], ["C", 0.1667, 1.0, 0.0712], ["C", 0.3333, 0.3333, 0.0712], ["C", 0.5, 0.6667, 0.0712], ["C", 0.5, 0.1667, 0.0712], ["C", 0.6667, 0.5, 0.0712], ["C", 0.8333, 0.8333, 0.0712], ["C", 0.6667, 1.0, 0.0712], ["C", 0.8333, 0.3333, 0.0712], ["C", 0.0, 0.6667, 0.0712], ["C", 0.0, 0.1667, 0.0712], ["Si", 0.1667, 0.5, 0.1141], ["Si", 0.3333, 0.8333, 0.1141], ["Si", 0.1667, 1.0, 0.1141], ["Si", 0.3333, 0.3333, 0.1141], ["Si", 0.5, 0.6667, 0.1141], ["Si", 0.5, 0.1667, 0.1141], ["Si", 0.6667, 0.5, 0.1141], ["Si", 0.8333, 0.8333, 0.1141], ["Si", 0.6667, 1.0, 0.1141], ["Si", 0.8333, 0.3333, 0.1141], ["Si", 0.0, 0.6667, 0.1141], ["Si", 0.0, 0.1667, 0.1141], ["C", 0.1667, 0.6667, 0.1284], ["C", 0.3333, 0.0, 0.1284], ["C", 0.1667, 0.1667, 0.1284], ["C", 0.3333, 0.5, 0.1284], ["C", 0.5, 0.8333, 0.1284], ["C", 0.5, 0.3333, 0.1284], ["C", 0.6667, 0.6667, 0.1284], ["C", 0.8333, 0.0, 0.1284], ["C", 0.6667, 0.1667, 0.1284], ["C", 0.8333, 0.5, 0.1284], ["C", 0.0, 0.8333, 0.1284], ["C", 0.0, 0.3333, 0.1284], ["Si", 0.1667, 0.6667, 0.1712], ["Si", 0.3333, 0.0, 0.1712], ["Si", 0.1667, 0.1667, 0.1712], ["Si", 0.3333, 0.5, 0.1712], ["Si", 0.5, 0.8333, 0.1712], ["Si", 0.5, 0.3333, 0.1712], ["Si", 0.6667, 0.6667, 0.1712], ["Si", 0.8333, 0.0, 0.1712], ["Si", 0.6667, 0.1667, 0.1712], ["Si", 0.8333, 0.5, 0.1712], ["Si", 0.0, 0.8333, 0.1712], ["Si", 0.0, 0.3333, 0.1712], ["C", 1.0, 0.5, 0.1853], ["C", 0.1667, 0.8333, 0.1853], ["C", 0.0, 0.0, 0.1853], ["C", 0.1667, 0.3333, 0.1853], ["C", 0.3333, 0.6667, 0.1853], ["C", 0.3333, 0.1667, 0.1853], ["C", 0.5, 0.5, 0.1853], ["C", 0.6667, 0.8333, 0.1853], ["C", 0.5, 1.0, 0.1853], ["C", 0.6667, 0.3333, 0.1853], ["C", 0.8333, 0.6667, 0.1853], ["C", 0.8333, 0.1667, 0.1853], ["Si", 1.0, 0.5, 0.2283], ["Si", 0.1667, 0.8333, 0.2283], ["Si", 0.0, 0.0, 0.2283], ["Si", 0.1667, 0.3333, 0.2283], ["Si", 0.3333, 0.6667, 0.2283], ["Si", 0.3333, 0.1667, 0.2283], ["Si", 0.5, 0.5, 0.2283], ["Si", 0.6667, 0.8333, 0.2283], ["Si", 0.5, 1.0, 0.2283], ["Si", 0.6667, 0.3333, 0.2283], ["Si", 0.8333, 0.6667, 0.2283], ["Si", 0.8333, 0.1667, 0.2283], ["C", 0.1667, 0.6667, 0.2426], ["C", 0.3333, 0.0, 0.2426], ["C", 0.1667, 0.1667, 0.2426], ["C", 0.3333, 0.5, 0.2426], ["C", 0.5, 0.8333, 0.2426], ["C", 0.5, 0.3333, 0.2426], ["C", 0.6667, 0.6667, 0.2426], ["C", 0.8333, 0.0, 0.2426], ["C", 0.6667, 0.1667, 0.2426], ["C", 0.8333, 0.5, 0.2426], ["C", 0.0, 0.8333, 0.2426], ["C", 0.0, 0.3333, 0.2426], ["H", 0.1667, 0.6667, 0.2668], ["H", 0.3333, 0.0, 0.2668], ["H", 0.1667, 0.1667, 0.2668], ["H", 0.3333, 0.5, 0.2668], ["H", 0.5, 0.8333, 0.2668], ["H", 0.5, 0.3333, 0.2668], ["H", 0.6667, 0.6667, 0.2668], ["H", 0.8333, 0.0, 0.2668], ["H", 0.6667, 0.1667, 0.2668], ["H", 0.8333, 0.5, 0.2668], ["H", 0.0, 0.8333, 0.2668], ["H", 0.0, 0.3333, 0.2668], ["O", 0.1624, 0.1544, 0.9079], ["O", 0.0047, 0.0893, 0.7469], ["O", 0.4184, 0.8791, 0.7471], ["O", 0.6138, 0.8833, 0.7881], ["Be", 0.4723, 0.5888, 0.8285], ["O", 0.2201, 0.5954, 0.7212], ["Al", 0.6721, 0.755, 0.7752], ["Al", 0.7495, 0.2714, 0.7803], ["O", 0.3564, 0.4272, 0.9176], ["Al", 0.2488, 0.7203, 0.7523], ["Al", 0.2751, 0.0031, 0.7959], ["Be", 0.5209, 0.4813, 0.732], ["Al", 0.1928, 0.6059, 0.8756], ["O", 0.6503, 0.325, 0.659], ["O", 0.1444, 0.1825, 0.8063], ["O", 0.1722, 0.3308, 0.6585], ["O", 0.0314, 0.9955, 0.8631], ["O", 0.6561, 0.6934, 0.8155], ["O", 0.6815, 0.846, 0.9656], ["O", 0.332, 0.6511, 0.6594], ["O", 0.8272, 0.7068, 0.9619], ["O", 0.6484, 0.326, 0.9614], ["O", 0.1502, 0.8361, 0.9624], ["O", 0.4024, 0.1869, 0.8054], ["Al", 0.4262, 0.6133, 0.9314], ["O", 0.2203, 0.7273, 0.8423], ["O", 0.2451, 0.9696, 0.8488], ["Al", 0.798, 0.1023, 0.8383], ["Be", 0.5052, 0.9552, 0.7776], ["Be", 0.0114, 0.3118, 0.6733], ["Al", 0.5039, 0.0247, 0.899], ["Be", 0.4537, 0.7935, 0.8647], ["O", 0.816, 0.9388, 0.7034], ["Al", 0.3426, 0.5066, 0.7727], ["O", 0.0117, 0.8758, 0.7171], ["O", 0.2008, 0.4351, 0.8682], ["O", 0.5031, 0.4801, 0.6573], ["O", 0.9346, 0.1919, 0.8678], ["O", 0.4459, 0.7221, 0.8325], ["O", 0.8481, 0.8199, 0.7611], ["O", 0.9826, 0.9615, 0.6579], ["Be", 0.3492, 0.9131, 0.8414], ["Al", 0.0384, 0.8466, 0.7563], ["Be", 0.3188, 0.7265, 0.8127], ["Be", 0.0376, 0.3543, 0.8641], ["O", 0.4687, 0.1531, 0.7128], ["Be", 0.9636, 0.8553, 0.9469], ["O", 0.2268, 0.0176, 0.7584], ["O", 0.391, 0.4811, 0.7065], ["O", 0.1019, 0.7646, 0.6599], ["O", 0.3204, 0.9993, 0.9088], ["Al", 0.2334, 0.0741, 0.8788], ["Be", 0.9909, 0.543, 0.9301], ["Al", 0.6902, 0.6132, 0.8487], ["O", 0.5701, 0.1375, 0.7693], ["O", 0.0165, 0.8464, 0.9136], ["O", 0.4698, 0.9485, 0.8636], ["O", 0.3456, 0.665, 0.9602], ["Al", 0.3318, 0.1645, 0.734], ["Be", 0.7886, 0.4808, 0.7167], ["O", 0.163, 0.3242, 0.9636], ["O", 0.6549, 0.5056, 0.71], ["O", 0.6884, 0.9217, 0.8534], ["O", 0.7632, 0.3373, 0.7334], ["Be", 0.5245, 0.2781, 0.7801], ["Al", 0.7395, 0.9988, 0.9416], ["Al", 0.3209, 0.2784, 0.8203], ["Al", 0.0109, 0.1877, 0.779], ["Al", 0.1699, 0.8313, 0.9236], ["O", 0.6837, 0.3856, 0.7941], ["O", 0.524, 0.6022, 0.7571], ["O", 0.0107, 0.4653, 0.6588], ["Al", 0.9626, 0.7788, 0.6836], ["O", 0.8824, 0.16, 0.6579], ["O", 0.0946, 0.7226, 0.7608], ["O", 0.7807, 0.7534, 0.8745], ["O", 0.3205, 0.2521, 0.8606], ["O", 0.5249, 0.5498, 0.9639], ["Al", 0.3721, 0.6317, 0.6969], ["O", 0.003, 0.4731, 0.8632], ["O", 0.6095, 0.7034, 0.9189], ["O", 0.8013, 0.6586, 0.6589], ["O", 0.5832, 0.2088, 0.9122], ["O", 0.9832, 0.7178, 0.8609], ["O", 0.4888, 0.0192, 0.9632], ["Al", 0.3236, 0.3355, 0.6795], ["Al", 0.2475, 0.2673, 0.9394], ["Al", 0.3496, 0.4168, 0.8782], ["O", 0.9935, 0.5007, 0.9618], ["O", 0.678, 0.0826, 0.722], ["O", 0.1236, 0.6566, 0.9096], ["Al", 0.4994, 0.1656, 0.6744], ["O", 0.7552, 0.2319, 0.8237], ["O", 0.0778, 0.8912, 0.8065], ["Be", 0.6701, 0.6915, 0.951], ["O", 0.9321, 0.5995, 0.7005], ["Be", 0.5449, 0.927, 0.7244], ["O", 0.0063, 0.997, 0.9638], ["O", 0.3743, 0.4541, 0.8086], ["Be", 0.0353, 0.5998, 0.6775], ["O", 0.1756, 0.3638, 0.7562], ["O", 0.8428, 0.474, 0.9121], ["O", 0.0124, 0.3012, 0.71], ["O", 0.3726, 0.9086, 0.8043], ["O", 0.8496, 0.9807, 0.913], ["O", 0.6928, 0.8655, 0.6562], ["O", 0.5076, 0.537, 0.8592], ["Be", 0.6123, 0.829, 0.822], ["Be", 0.9073, 0.9366, 0.7303], ["Be", 0.1257, 0.4318, 0.7302], ["O", 0.891, 0.249, 0.7671], ["Be", 0.6667, 0.8535, 0.6904], ["O", 0.3517, 0.1894, 0.6585], ["Al", 0.9928, 0.0941, 0.8907], ["O", 0.4936, 0.0138, 0.6588], ["O", 0.342, 0.1917, 0.9612], ["O", 0.2273, 0.2059, 0.7091], ["Al", 0.891, 0.5365, 0.8741], ["Be", 0.6073, 0.1757, 0.7326], ["O", 0.5258, 0.7938, 0.7064], ["O", 0.8166, 0.1546, 0.9627], ["Be", 0.7142, 0.3579, 0.8267], ["O", 0.4531, 0.3274, 0.7534], ["Al", 0.6949, 0.845, 0.8918], ["Al", 0.0202, 0.0089, 0.8221], ["Be", 0.8642, 0.9995, 0.6707], ["Be", 0.8352, 0.2272, 0.73], ["Be", 0.6531, 0.5269, 0.6755], ["Al", 0.4849, 0.165, 0.9471], ["O", 0.6117, 0.9569, 0.9123], ["O", 0.3782, 0.6878, 0.892], ["O", 0.89, 0.0573, 0.8106], ["O", 0.7329, 0.471, 0.8513], ["Be", 0.114, 0.8026, 0.8398], ["Be", 0.9451, 0.8162, 0.8806], ["Be", 0.1027, 0.2149, 0.7258], ["Be", 0.714, 0.3485, 0.9277], ["O", 0.2852, 0.6326, 0.783]]}, "definitions": "The barrier for holes is the channel's valence edge less the insulator's, and that for electrons is the insulator's conduction edge less the channel's. By our own rule, the glass's valence edge passes over one filled level for every 20 anions, which in oxides usually puts it 0.2 to 0.7 eV under the highest, and with nitrogen can put it further. Its conduction edge passes over up to as many empty levels that are spread over fewer than ten atoms.", "run_times": ["r²SCAN and HSE06 on the channel's crystal (8 atoms): 8 s on 16 vCPUs (Intel Xeon).", "melt, quench and vibrations of the glass with PET-MAD, 6 runs (135 atoms): 2,128 to 3,064 s each on 4 vCPUs (AMD EPYC).", "r²SCAN relaxation of the glass in the DFT code, 6 runs (135 atoms): 170 to 282 s each on 16 vCPUs (AMD EPYC, Intel Xeon).", "levels of the glass in the DFT code, once with HSE06 and twice with dielectric-dependent PBE0, 6 runs (135 atoms): 142 to 281 s each on 16 vCPUs (AMD EPYC, Intel Xeon).", "melt and quench of the insulator on the channel with PET-MAD, 10 runs (306 atoms): 1,136 to 3,053 s each on 16 vCPUs (AMD EPYC, Intel Xeon).", "r²SCAN relaxation of the stack in the DFT code, 10 runs (402 atoms): 158 to 465 s each on 16 vCPUs (Intel Xeon)."]}